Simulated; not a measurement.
{"fragment": "cyclo[CH2CH2CH2CH2CH2CH]", "formula": "C6H11", "face": "β-Mo₂N(001)", "about": "Part of a network of reactions for the thermal atomic layer deposition of Mo2N on itself. The slab was cut from the crystal at rev-vdW-DF2's lattice (a = 4.244, c = 7.987 Å), and is 10.3 Å thick, with its lowest 67% of atoms held and Mo and N outermost. In rev-vdW-DF2 it had the lowest surface energy of 12 endings with the film's own formula, of 8 low-index faces that aren't polar, each in its smallest cell. In rev-vdW-DF2's tests of this slab with Cl, CO and an adatom, a finer k-mesh than the energies' moved an energy of adsorption by up to 0.03 eV (1.3%), a wider cell (where the site was the same) by 0.01 eV (0.4%), and more held layers by 0.01 eV (0.6%), where the percentages are of those energies' mean size. In rev-vdW-DF2 3.5% of the bulk crystal's phonon modes are imaginary, down to 125i cm⁻¹, so it may distort, though this slab didn't. By that functional's static energies this ending would take up more N wherever the film is stable, so a lone fragment here binds to a face that would probably be partly covered. Vibrations are taken on a rigid slab, so by the reduced mass the stretch of a bond to one of its N, other than H's, can be a quarter or more too low. The film is taken to be this form of the crystal, though it may grow in another, or be amorphous.", "method": "Plane-wave PAW DFT. rev-vdW-DF2 made the structures and vibrations, from starts that learned potentials proposed, and r²SCAN+rVV10, optB88-vdW and RPBE are single points on those structures. optB88-vdW is close kin to rev-vdW-DF2, so their agreement shows little, and RPBE has no dispersion, so it binds large fragments too weakly. A star marks what is adsorbed. Each fragment is alone in its cell on a clean face, where a film that grows is crowded and rough. Energies are electronic, with no zero-point energy unless they say so. The slab is Mo72N36, with its lowest 72 atoms held, in a cell of 1.08 nm² by 27.5 Å, with a dipole correction. Its k-mesh is 2×2 shifted for structures and 3×3 shifted for energies, which are extrapolated from a Gaussian smearing of 0.2 eV. Each energy had a search for lower electronic states. rev-vdW-DF2's also tested for a magnet, and the other methods have spin only where it found one. Free molecules and solids were relaxed in rev-vdW-DF2 too, in cells and meshes of their own, and each method has one cutoff for them and the slab. Atoms count as bonded within 1.22 times the sum of their covalent radii plus 0.1 Å, and hollows of different stacking aren't told apart. Wavenumbers are with the slab held still, so by the reduced mass the stretch of a bond to one of its atoms is too low, by up to about half where that atom is much the lighter.", "search": "The learned potential PET-MAD relaxed 112 starts, which were made by docking it at random sites. It then tried 96 changes to the lowest. Another learned potential relaxed 144 more starts. DFT relaxed 5 of the proposed structures.", "known_errors": ["Against 9 binding energies of H, O and small molecules on Ru, Rh and Ir, derived from measurements, the mean absolute error was 0.33 eV (29% of the mean size) in rev-vdW-DF2, 0.49 (43%) in r²SCAN+rVV10, 0.33 (29%) in optB88-vdW and 0.29 (25%) in RPBE. In rev-vdW-DF2, all of them were too strong. RPBE's error is mostly that of NH₃ and two alkanes, which it binds too weakly or not at all. In rev-vdW-DF2, 7 differences between them of over 0.2 eV (0.61 on average) were 25% off, and 100% had the right sign. So rev-vdW-DF2 missed our pass mark (0.2 eV and 25%, with differences under 50% off and 85% right in sign). Trends between faces are barely tested. No measured case had a halogen, a precursor or a large ligand, or was on Mo or a compound.", "A random 75 early fragments were searched again, about three times as hard and from another seed. In rev-vdW-DF2 that found a state over 0.1 eV lower (3% of a mean formation energy) in 6 of them, by at most 0.8 eV. The larger ones among them had had about 50 to 65 starts on PET-MAD, where later ones have 112."], "first_starts_that_became_something_else_on_PET-MAD": {"cyclo[CH2CH2CH2CH2CHCH]* + H*": 3}, "formation_energy_eV": {"reaction": "6 CH4(g) → cyclo[CH2CH2CH2CH2CH2CH]* + 6.5 H2(g)", "rev-vdW-DF2": 3.48, "r²SCAN+rVV10": 3.85, "optB88-vdW": 3.4, "RPBE": 5.74, "range": "2.34 eV, 57% of their mean size (0.45 eV without RPBE)", "signs": "agree"}, "in_rev-vdW-DF2": {"bonded": "C to 1 Mo; H to 1 Mo", "bonds_to_the_slab_Å": {"C1–Mo(s)": [2.24], "H14–Mo(s)": [2.13]}, "own_bonds_Å": {"C1–C3": 1.53, "C3–C6": 1.52, "C6–C9": 1.53, "C9–C12": 1.52, "C1–C15": 1.54, "C12–C15": 1.53}, "bader_charge_e": -0.42, "bader_charges_e": {"C1": -0.27, "C3": 0.05, "C6": 0.05, "C9": 0.05, "C12": 0.04, "C15": 0.04}, "work_function_eV": {"clean": 4.15, "with_it": 3.67}, "d_band_centre_of_the_bonded_atoms_when_clean_eV": -0.35, "largest_move_of_a_slab_atom_Å": 0.14, "wavenumbers_cm-1": "73 81 102 128 179 215 317 344 425 434 461 568 747 780 805 846 849 883 920 1000 1008 1023 1038 1068 1082 1097 1162 1204 1223 1235 1274 1281 1295 1318 1329 1359 1379 1409 1416 1432 2622 2641 2672 2841 2850 2870 2916 2937 2957 2968 2984", "poses_and_their_eV_above_it_on_the_structures_mesh": [["C to 1 Mo; H to 1 Mo", 0.0], ["C to 1 Mo; H to 1 Mo (×2)", 0.05], ["C to 1 Mo; H to 1 Mo (×2)", 0.09], ["C to 2 Mo; H to 1 Mo (×3); C to 1 Mo", 0.23]], "structure_Å": "C1 0.00 0.00 2.05; H2 1.07 -0.21 2.27; C3 -0.84 -0.98 2.88; H4 -0.69 -2.02 2.52; H5 -0.49 -0.97 3.94; C6 -2.32 -0.63 2.91; H7 -2.76 -0.72 1.87; H8 -2.90 -1.37 3.49; C9 -2.57 0.78 3.43; H10 -3.64 1.03 3.40; H11 -2.25 0.83 4.48; C12 -1.77 1.79 2.61; H13 -1.92 2.82 2.96; H14 -2.18 1.71 1.56; C15 -0.28 1.44 2.51; H16 0.16 1.62 3.51; H17 0.25 2.20 1.88; Mo(s) 0.13 -0.36 -0.16; Mo(s) -2.82 2.60 -0.27"}, "run_times": ["a search for a fragment's poses with the learned potential PET-MAD (125 atoms): 707 s on 16 vCPUs (Intel Xeon).", "relaxations with a learned potential, and not DFT (125 atoms): 21 s on one shared H100.", "rev-vdW-DF2 relaxation of a slab, 6 runs (108 to 125 atoms): 56 to 399 s each on 16 vCPUs (AMD EPYC, Intel Xeon).", "rev-vdW-DF2 single point on a slab, with a search for lower electronic states, 3 runs (108 to 125 atoms): 31 to 1,487 s each on 16 vCPUs (AMD EPYC, Intel Xeon).", "r²SCAN+rVV10 single point on a slab, with a search for lower electronic states, 2 runs (108 to 125 atoms): 227 to 249 s each on 16 vCPUs (AMD EPYC).", "optB88-vdW single point on a slab, with a search for lower electronic states, 2 runs (108 to 125 atoms): 95 to 105 s each on 16 vCPUs (AMD EPYC, Intel Xeon).", "RPBE single point on a slab, with a search for lower electronic states, 2 runs (108 to 125 atoms): 122 to 127 s each on 16 vCPUs (Intel Xeon).", "rev-vdW-DF2 force constants of an adsorbate by finite differences in the DFT code, 3 runs (125 atoms): 975 to 1,091 s each on 16 vCPUs (Intel Xeon)."]}